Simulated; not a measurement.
{"formula": "InGaP2", "space_group": "P-4m2", "property": "quasiparticle band gap", "method": {"name": "G₀W₀ from r²SCAN, without phonons or spin–orbit coupling, but for the values that name the coupling", "program": "dft", "known_error": "In our tests on 16 semiconductors with heavy atoms, none an oxide, G₀W₀ from r²SCAN missed the measured band gap by 0.2 eV on average without spin–orbit coupling, and by 0.13 with it."}, "notes": ["For the gap with spin–orbit coupling, each band edge is moved as the coupling moves it in r²SCAN.", "The DFT code gives the quasiparticle levels, and our own scripts extrapolate them in plane waves and k-points and interpolate them onto a denser mesh of k-points."], "caution": "The crystal's structure or ground state is in some doubt; see the notes after the results.", "values": {"band_gap_eV": 1.84, "gap_type": "direct", "valence_top_at": "Γ", "conduction_bottom_at": "Γ", "least_direct_gap_eV": 1.84, "numerical_error_eV": 0.06, "quasiparticle_weight_at_valence_top": 0.77, "quasiparticle_weight_at_conduction_bottom": 0.79, "gap_between_the_same_states_in_r²SCAN_eV": 1.36, "gap_between_the_same_states_with_bare_exchange_eV": 6.8, "band_gap_with_spin_orbit_eV": 1.81, "least_direct_gap_with_spin_orbit_eV": 1.81}, "measured": ["Measured on InGaP2 (alloy, F-43m): band gap 1.9 eV (295 K).", "Measured on Ga0.5In0.5P (alloy, F-43m): band gap 1.9 eV (298 K, direct, random alloy (disordered Ga/In)).", "Measured on GaInP2 (phase not stated): band gap 1.83 eV (p-type layer in tandem cell)."], "structure": {"cell": {"a": 4.002, "c": 5.718}, "sites": [["In", "1a", 0, 0, 0], ["Ga", "1c", 0.5, 0.5, 0.5], ["P", "2g", 0, 0.5, 0.2714]], "relaxed_in": "r²SCAN", "starting_structure": "an ordered model of a disordered alloy, made by putting other elements into a structure from the Materials Project or the Crystallography Open Database and relaxing it with the learned potential PET-OMat"}, "ground_state": {"method": "r²SCAN", "program": "dft", "energy_above_hull_meV_per_atom": 29, "band_gap_eV": 1.36, "magnetic_order": "none"}, "notes_on_the_results": {"notes": ["On 108 k-points, with the screening and the empty bands cut off at 100 eV, G₀W₀'s gap is an unconverged 1.83 eV. Extrapolating the mesh, from 64 and 108 points, changes that by +0.02 eV. Extrapolating the basis, by runs with harder PAW files and cutoffs of up to 400 eV on a coarser mesh, and by a remainder that is fitted to higher cutoffs in small cells, changes it by −0.02 eV. The numerical error is about ±0.06 eV, mostly from the basis.", "The remaining notes are on the crystal's structure and ground state.", "Another structure of this formula, one from Alexandria in space group I-42d, lies 17 meV per atom below the crystal."]}, "run_times": {"this_property": ["G₀W₀@r²SCAN quasiparticle energies with their ground state, 6 runs (4 atoms): from 6 s (4 k-points, 226 bands, 100 eV screening cutoff) to 41 s (4 k-points, 1,690 bands, 400 eV screening cutoff) on 4 vCPUs (AMD EPYC), summing to 1.9 min.", "r²SCAN single point with band energies (4 atoms, 96 k-points, bands at 26 k-points): 13 s on 4 vCPUs (Intel Xeon).", "r²SCAN+SOC single point with band energies (4 atoms, 96 k-points, with a search for the band edges over many further k-points): 6 s on 16 vCPUs (AMD EPYC).", "Together these used 10 vCPU-minutes."]}}